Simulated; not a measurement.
{"formula": "CoZr4S8", "space_group": "C2/m", "property": "band gap", "method": {"name": "HSE06, without phonons or spin–orbit coupling", "program": "dft", "known_error": "In our tests HSE06 left no gap in two magnets that are measured to have one of about 1 eV or more."}, "notes": ["The calculation keeps the crystal's symmetry, so it could miss a gap that needs orbitals or charges to order, or atoms to pair.", "The remaining notes are on the crystal's structure and ground state.", "Without a U, r²SCAN can turn an insulating sulfide or selenide with moments into a metal, as r²SCAN did GaV₄S₈ in our tests, though most such metals had no gap in HSE06 either.", "r²SCAN can give a metal moments that are too large, or that the real one lacks, and can choose the wrong order.", "r²SCAN puts the magnetic metals Cr, Fe and Co too low in energy beside many of their compounds, so this crystal's energy above the hull may be too high."], "values": {"band_gap_eV": 0.0}, "structure": {"cell": {"a": 11.631, "b": 7.277, "c": 8.56, "beta": 132.68}, "sites": [["Co", "2a", 0, 0, 0], ["Zr", "4h", 0, 0.2547, 0.5], ["Zr", "4i", 0.2594, 0, 0.0031], ["S", "4i", 0.037, 0, 0.3254], ["S", "4i", 0.4516, 0, 0.6625], ["S", "8j", 0.2025, 0.2415, 0.1649]], "relaxed_in": "r²SCAN", "starting_structure": "a guess, made by putting other elements into another crystal's structure, and relaxing or resizing it with learned potentials"}, "ground_state": {"method": "r²SCAN", "program": "dft", "energy_above_hull_meV_per_atom": 19, "band_gap_eV": 0.0, "magnetic_order": "ferromagnetic"}, "notes_on_the_results": {"notes": ["Neither spin has a gap at the Fermi level in HSE06."]}, "run_times": {"this_property": ["HSE06 single point with band energies, 2 runs (13 atoms, 60 k-points, bands at 7 k-points, spin-polarised): 57 to 69 s each on 16 vCPUs (AMD EPYC).", "PBEsol+U single point, 2 runs (13 atoms, 12 k-points, spin-polarised): 8 s each on 4 vCPUs (AMD EPYC).", "PBEsol+U search for the lowest filling of the orbitals (13 atoms, 12 k-points, spin-polarised, light settings): 7 s on 4 vCPUs (AMD EPYC).", "Together these used 35 vCPU-minutes."]}}